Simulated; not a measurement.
{"formula": "SrZnZr2N4", "space_group": "Cmcm", "property": "lattice thermal conductivity", "of": {"temperature_K": 600}, "method": {"name": "the phonons' Boltzmann equation with three-phonon, four-phonon and isotope scattering, and wave-like tunnelling between branches, on forces from r²SCAN", "program": "The DFT code, phono3py 4.13 and FourPhonon 1.3, with our own scripts for the force constants", "known_error": "In our tests near 300 K, some in PBEsol, crystals that were too anharmonic for this method or had imaginary modes came out at 0.3 to 4 times the measured value."}, "notes": ["The crystal is taken as perfectly ordered, and any mixing of its elements on one kind of site, as in a solid solution, would usually lower the conductivity, and greatly if their masses differ widely.", "Wavevectors q are in the reciprocal axes of the conventional cell."], "caution": "Some of these results are doubtful; see the notes after them.", "structure": {"cell": {"a": 3.337, "b": 11.156, "c": 11.393}, "sites": [["Sr", "4c", 0, 0.1013, 0.25], ["Zn", "4c", 0, 0.835, 0.25], ["Zr", "8f", 0, 0.366, 0.0504], ["N", "4a", 0, 0, 0], ["N", "4c", 0, 0.4302, 0.25], ["N", "8f", 0, 0.2589, 0.6032]], "relaxed_in": "r²SCAN", "starting_structure": "a calculated one from the Alexandria database"}, "values": {"conductivity_W_per_m_K": null}, "ground_state": {"method": "r²SCAN", "program": "dft", "energy_above_hull_meV_per_atom": 0, "magnetic_order": "none"}, "notes_on_the_results": {"notes": ["The conductivity isn't settled, since at 600 K the calculated widths of its phonons are on average 9.3% of their frequencies, and we trust this perturbation theory only up to 8%. The fitted force constants give no imaginary phonon.", "The solution itself came to 1.95 W/(m K), as a mean over directions. That and the figures below may be far off, and count as no values. In our tests, crystals that were too anharmonic mostly came out at 0.4 to 0.9 times their measured conductivities, but CuI at 4 times. The force constants were fitted to the forces in 86 randomly displaced supercells, with Born charges found by perturbation theory with r²SCAN.", "By direction, the solution came to 2.40 W/(m K) along a, 1.76 along b and 1.71 along c.", "The heat capacity is 2.93 MJ/(m³ K). In displacements as large as classical thermal motion's, the cubic forces are 19% of the harmonic ones. The strongest bonds set that figure, which says little of a loosely held atom. Over all the modes, most of which carry little heat, the phonons' widths are on average 9.3% of their frequencies. Four-phonon collisions make 26% of the scattering of those that carry the heat.", "Half of the heat is carried by phonons below 81 cm⁻¹, and nine tenths below 348, in a spectrum that reaches 774. Half is carried by free paths of over 3.3 nm, in modes that hold 1.1% of the heat capacity. Half is carried by phonons that are faster than 3.2 km/s, and half by those that live longer than 1.1 ps. These medians follow whichever modes still carry the heat, so more scattering can raise them.", "By frequency, in steps of 50 cm⁻¹ from zero, the shares of the heat are 32, 24, 14, 8, 5, 4, 2, 2, 2 and 1%, with 4% above 500. By branch, counted from the lowest at each wavevector, the first 6 carry 14, 22, 15, 2, 3 and 1%, and the other 42 together 42%.", "These are the 8 modes with the largest shares of the heat on this mesh of 650 wavevectors, each with its number of equivalent wavevectors, its frequency, speed and lifetime, and their joint share: branch 3 at q = (0, 1/5, 0), ×2, 44 cm⁻¹, 7.2 km/s, 12 ps, 5.1%; branch 3 at q = (0, 1/5, 1/5), ×4, 56 cm⁻¹, 6.4 km/s, 5.2 ps, 3.0%; branch 2 at q = (0, 0, 1/5), ×2, 24 cm⁻¹, 3.9 km/s, 25 ps, 3.0%; branch 2 at q = (1/13, 0, 0), ×2, 31 cm⁻¹, 4.0 km/s, 16 ps, 2.9%; branch 1 at q = (0, 0, 1/5), ×2, 22 cm⁻¹, 3.7 km/s, 26 ps, 2.7%; branch 2 at q = (1/13, 1/5, 0), ×4, 44 cm⁻¹, 4.3 km/s, 8.3 ps, 2.6%; branch 3 at q = (0, 0, 1/5), ×2, 40 cm⁻¹, 6.7 km/s, 6.7 ps, 2.3%; branch 2 at q = (0, 1/5, 1/5), ×4, 36 cm⁻¹, 4.0 km/s, 9.8 ps, 2.2%. The modes nearest Γ also stand for the longer waves that the mesh misses, so their shares, and those of the lowest frequencies, depend on the mesh. The four-phonon rates are sampled at random, so the lifetime and share of a mode that is scattered mostly that way can be far off.", "It would be 29% higher without four-phonon scattering, the same with one isotope of each element, and 1% lower by relaxation times, which treat every collision as resisting the flow. Tunnelling between modes gives 36% of it, or 0.71 W/(m K), which is left out of the shares of the heat above. Our own correction for the longest sound waves, which phono3py's mesh samples poorly, gives 8% of the conductivity. In grains of 100 nm, whose walls scatter every phonon, it is 1.77 W/(m K), or 91% as much. That includes 0.71 W/(m K) of tunnelling, which was calculated again with the walls' scattering added to the modes' widths. Of the heat in those grains, tunnelling aside, half is carried below 106 cm⁻¹ and nine tenths below 377, and the lowest three branches carry 43%. With tunnelling, the conductivity within such a grain is 2.27 W/(m K) along a, 1.55 along b and 1.49 along c. Tunnelling isn't calculated again for the mean values without four-phonon scattering and with one isotope of each element, but is held at 0.71 W/(m K).", "By the fitted force constants, the lowest optical mode at Γ is 72 cm⁻¹, moving the atoms mostly along b, with 88% of its kinetic energy on Zr; and the lowest mode of the waves that double the cell, at q = (0, 0, 1/2), is 52 cm⁻¹, moving the atoms mostly along b, with 54% of its kinetic energy on Zr, 19% on Sr, 14% on Zn and 12% on N. A mode can be low because its atoms are heavy, so these shares needn't show which atom is held most loosely.", "At 600 K its phonons are strongly damped. Heat then also shifts their frequencies, which is left out, and can change the value by a third or more.", "A separate calculation of its harmonic spectrum, by frozen waves, found no imaginary mode at its own wavevectors.", "The remaining notes are on the crystal's structure and ground state.", "At its size, the gap in r²SCAN is typically 20 to 40% too narrow, by our tests, and can be under half the real one."]}, "run_times": {"this_property": ["Drawing of randomly displaced supercells: 1 s on 4 vCPUs (AMD EPYC).", "r²SCAN single point, 90 runs: from 7 s (48 atoms, 18 k-points) to 27 s (80 atoms, 12 k-points) on 16 vCPUs (AMD EPYC), summing to 23 min.", "r²SCAN DFPT permittivity and Born charges with their ground state (16 atoms, 108 k-points, further k-points of its own for the field's response): 42 s on 16 vCPUs (AMD EPYC).", "phono3py and FourPhonon, phonon Boltzmann transport with three-phonon scattering and randomly sampled four-phonon processes, after a fit of force constants to given forces (16 atoms, 650 three-phonon q-points): 4.8 min on 16 vCPUs (AMD EPYC).", "Together these used 7.7 vCPU-hours."]}}